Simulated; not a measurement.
{"formula": "Hf2Zr4In3N3", "space_group": "C2/c", "property": "electric field gradients and quadrupole couplings", "method": {"name": "r²SCAN", "program": "dft", "known_error": "In our tests on 74 crystals, 83 quadrupole couplings of various elements lay typically 10% from the measured ones, and within 25% four times in five, though small ones can be far off."}, "notes": ["The gradients are for atoms at rest. Vzz is the tensor's principal value of largest size. A coupling is the size of eQVzz/h, for the isotope's tabulated quadrupole moment Q (Stone, IAEA, INDC(NDS)-0833, 2021). A site's number counts its element's sites in the structure's order.", "Spin–orbit coupling is left out, which can move the gradients at and beside Hf and In. In our tests it moved some heavy elements' by next to nothing, and Bi's in Bi₂Se₃ by over half."], "caution": "Some of these results are doubtful; see the notes after them.", "structure": {"cell": {"a": 9.818, "b": 5.668, "c": 15.217, "beta": 102.42}, "sites": [["Hf", "8f", 0.057, 0.0843, 0.9175], ["Zr", "8f", 0.1117, 0.419, 0.0849], ["Zr", "8f", 0.2206, 0.4155, 0.4151], ["In", "4e", 0, 0.5893, 0.25], ["In", "8f", 0.1635, 0.0807, 0.2493], ["N", "4c", 0.25, 0.25, 0], ["N", "8f", 0.081, 0.2434, 0.5]], "relaxed_in": "r²SCAN", "starting_structure": "a calculated one from the Open Quantum Materials Database"}, "values": {"sites": {"Hf": {"Vzz_1e21_V_per_m2": 7.69, "asymmetry": 0.22, "isotope": "177Hf", "quadrupole_coupling_size_MHz": 626, "highest_NQR_line_MHz": 134}, "Zr1": {"Vzz_1e21_V_per_m2": 3.43, "asymmetry": 0.21, "isotope": "91Zr", "quadrupole_coupling_size_MHz": 14.6, "highest_NQR_line_MHz": 4.34}, "Zr2": {"Vzz_1e21_V_per_m2": 3.41, "asymmetry": 0.22, "isotope": "91Zr", "quadrupole_coupling_size_MHz": 14.5, "highest_NQR_line_MHz": 4.31}, "In1": {"Vzz_1e21_V_per_m2": -23.6, "asymmetry": 0.08, "Vzz_axis": "at 37° to its shortest bond (to Hf)", "isotope": "115In", "quadrupole_coupling_size_MHz": 440, "highest_NQR_line_MHz": 73.3}, "In2": {"Vzz_1e21_V_per_m2": -23.6, "asymmetry": 0.08, "Vzz_axis": "at 37° to its shortest bond (to Hf)", "isotope": "115In", "quadrupole_coupling_size_MHz": 440, "highest_NQR_line_MHz": 73.3}, "N1": {"Vzz_1e21_V_per_m2": -0.2, "asymmetry": 0.22, "isotope": "14N", "quadrupole_coupling_size_MHz": 0.101, "highest_NQR_line_MHz": 0.081}, "N2": {"Vzz_1e21_V_per_m2": -0.18, "asymmetry": 0.24, "isotope": "14N", "quadrupole_coupling_size_MHz": 0.088, "highest_NQR_line_MHz": 0.071}}}, "ground_state": {"method": "r²SCAN", "program": "dft", "energy_above_hull_meV_per_atom": 0, "magnetic_order": "none"}, "notes_on_the_results": {"notes": ["By Löwdin's projections, In1's p orbital along the axis of Vzz holds 1.04 electrons, and the two across it 0.64 each on average; In2's p orbital along the axis of Vzz holds 1.05 electrons, and the two across it 0.64 each on average. These counts move charge from anions to cations, so they compare only between sites with like neighbours, and to about 0.03 electron. In our tests such counts followed large changes of a gradient, but not always those of about 10%.", "At Hf, Zr1, Zr2, N1 and N2, a coarser mesh of k-points may change the gradient by up to a quarter, or by 0.04 × 10²¹ V/m² where it is small."]}, "run_times": {"this_property": ["r²SCAN single point with electric field gradients, 2 runs (24 atoms): 24 s (225 k-points) and 75 s (484 k-points) on 16 vCPUs.", "r²SCAN single point (24 atoms, 225 k-points): 46 s on 16 vCPUs (Intel Xeon).", "Together these used 39 vCPU-minutes."]}}